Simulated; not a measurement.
{"formula": "TiNb2O7", "space_group": "Cm", "property": "Seebeck coefficient against doping and temperature", "of": {"carriers": "holes"}, "method": {"name": "Boltzmann equation at a constant relaxation time, on r²SCAN's bands with spin–orbit coupling", "program": "The DFT code and BoltzTraP2 26.3.1", "known_error": "In our only tests with gaps over 1 eV in r²SCAN, on three oxides and TiCoSb, whose gaps reach 2.2 eV, it fell short of all 14 measured coefficients, typically by a third. Our checks add no k-points between the lines that a note describes, so a value can occasionally be off by several times what they show, above all where many bands cross near an edge, as in a supercell."}, "notes": ["Each mass is that of one parabolic band with as many holes and the same conductivity or Seebeck coefficient.", "While one sign of carrier conducts, the coefficient depends on how the relaxation time changes with energy, and not on its length. The second set of values has scattering in proportion to the density of states, which in doped crystals missed measurements by more, nearly always falling short, and sometimes had the wrong sign.", "The highest power factor is sought among the dopings of 10¹⁷ to 10²¹ per cm³ that give the coefficient the carriers' own sign, and leave the Fermi level within 0.5 eV of the gap.", "Doping only moves the Fermi level in the static crystal's bands, which is crude at 10²¹ per cm³. Phonon drag and polarons are left out, and whether the crystal can be so doped or so heated isn't calculated.", "The remaining notes are on the crystal's structure and ground state.", "The gap in r²SCAN is typically 20 to 30% too narrow, by our tests."], "caution": "Some of these results are doubtful; see the notes after them.", "structure": {"cell": {"a": 20.558, "b": 3.809, "c": 11.908, "beta": 120.61}, "sites": [["Ti", "2a", 0, 0, 0], ["Ti", "2a", 0.2161, 0, 0.728], ["Ti", "2a", 0.5937, 0, 0.725], ["Nb", "2a", 0.1106, 0, 0.3647], ["Nb", "2a", 0.1772, 0, 0.9891], ["Nb", "2a", 0.2931, 0, 0.3643], ["Nb", "2a", 0.3684, 0, 0.9897], ["Nb", "2a", 0.4126, 0, 0.7351], ["Nb", "2a", 0.4772, 0, 0.3646], ["O", "2a", 0.0013, 0, 0.3614], ["O", "2a", 0.0431, 0, 0.1683], ["O", "2a", 0.0839, 0, 0.9817], ["O", "2a", 0.1198, 0, 0.7646], ["O", "2a", 0.1669, 0, 0.5494], ["O", "2a", 0.193, 0, 0.3443], ["O", "2a", 0.2432, 0, 0.163], ["O", "2a", 0.2675, 0, 0.9433], ["O", "2a", 0.3165, 0, 0.7797], ["O", "2a", 0.3437, 0, 0.5578], ["O", "2a", 0.3922, 0, 0.3744], ["O", "2a", 0.4184, 0, 0.17], ["O", "2a", 0.4667, 0, 0.9569], ["O", "2a", 0.5035, 0, 0.7405], ["O", "2a", 0.5424, 0, 0.5525], ["O", "2a", 0.5832, 0, 0.3574], ["O", "2a", 0.6654, 0, 0.9398], ["O", "2a", 0.6946, 0, 0.7358], ["O", "2a", 0.7924, 0, 0.356], ["O", "2a", 0.8907, 0, 0.9834], ["O", "2a", 0.9214, 0, 0.7829]], "relaxed_in": "r²SCAN", "starting_structure": "a calculated one from the Materials Project"}, "values": {"net_doping_per_cm3": [1e+18, 1e+19, 1e+20, 1e+21], "seebeck_coefficient_microvolt_per_K": {"300 K": [715, 516, 316, 104], "600 K": [743, 544, 345, 137], "900 K": [769, 571, 372, 171]}, "seebeck_coefficient_with_scattering_by_density_of_states_microvolt_per_K": {"300 K": [752, 554, 354, 133], "600 K": [758, 560, 360, 142], "900 K": [764, 565, 365, 154]}, "seebeck_coefficient_by_axis_microvolt_per_K": {"best conducting": {"300 K": [716, 517, 317, 103], "600 K": [739, 540, 341, 130], "900 K": [759, 561, 362, 158]}, "second": {"300 K": [716, 518, 319, 114], "600 K": [787, 589, 391, 200], "900 K": [834, 636, 438, 242]}, "third": {"300 K": [667, 468, 268, 53], "600 K": [768, 569, 374, 222], "900 K": [900, 701, 506, 330]}}, "conductivity_over_relaxation_time_1e18_per_ohm_m_s": {"300 K": [0.0022, 0.022, 0.22, 2.2], "600 K": [0.0021, 0.021, 0.21, 1.9], "900 K": [0.0018, 0.018, 0.18, 1.7]}, "conductivity_over_relaxation_time_by_axis_1e18_per_ohm_m_s": {"best conducting": {"300 K": [0.0062, 0.062, 0.62, 6.0], "600 K": [0.0057, 0.057, 0.56, 5.3], "900 K": [0.0048, 0.048, 0.48, 4.4]}, "second": {"300 K": [0.00043, 0.0043, 0.042, 0.41], "600 K": [0.00046, 0.0046, 0.046, 0.49], "900 K": [0.00053, 0.0053, 0.054, 0.57]}, "third": {"300 K": [0.0001, 0.001, 0.01, 0.066], "600 K": [7.7e-05, 0.00077, 0.0076, 0.067], "900 K": [0.0001, 0.001, 0.01, 0.11]}}, "fermi_level_below_the_valence_band_top_eV": {"300 K": [-0.17, -0.11, -0.05, 0.03], "600 K": [-0.37, -0.25, -0.13, 0.02], "900 K": [-0.58, -0.4, -0.22, -0.01]}, "conductivity_mass_in_electron_masses": {"300 K": [13, 13, 13, 13], "600 K": [14, 14, 14, 14], "900 K": [15, 15, 16, 17]}, "seebeck_mass_in_electron_masses": {"300 K": [5.6, 5.5, 5.4, 3.7], "600 K": [3.5, 3.4, 3.4, 2.7], "900 K": [2.8, 2.8, 2.8, 2.5]}, "highest_power_factor_over_relaxation_time_1e10_W_per_m_K2_s": {"300 K": 3.3, "600 K": 4.1, "900 K": 5.0}, "doping_at_that_power_factor_per_cm3": {"300 K": 4e+20, "600 K": 6e+20, "900 K": 8e+20}, "seebeck_coefficient_at_that_power_factor_microvolt_per_K": {"300 K": 189, "600 K": 191, "900 K": 188}, "gap_of_these_bands_eV": 2.52}, "ground_state": {"method": "r²SCAN", "program": "dft", "energy_above_hull_meV_per_atom": 9, "magnetic_order": "none"}, "notes_on_the_results": {"notes": ["The holes are so heavy that they may hop rather than move in bands, which the calculation assumes.", "The bands have a gap of 2.52 eV, against a gap of 2.52 eV without spin–orbit coupling.", "Within 0.3 eV of their top, the valence bands have maxima at the zone-boundary point k = (0.5, 0.5, −0.5) (one valley) and at the zone-boundary point k = (0.5, 0.5, −0.5) (one valley, 0.22 eV lower). Here k is in the reciprocal axes of the conventional cell. Valleys with a barrier of under 15 meV between them count as one. Where two bands cross, the interpolation can make the crossing look like a valley.", "The sums count the calculated bands' states within 1.2 eV of the band edges, with BoltzTraP2's limit on the Fermi function's argument (fd._FD_XMAX) set to 60. For the second set, our script finds the mean squared velocity at each energy in bins of 0.005 meV, on up to eight randomly shifted k-meshes.", "BoltzTraP2 interpolated the bands from 210 k-points that symmetry leaves distinct, and misses further points near the edges by about 1 meV. The crystal's lattice planes lie up to 10.2 Å apart, so each k-point near a band edge was put on a line of 12 across the zone, at right angles to those planes. As a check, the sums were repeated with lines of half as many, and with a Fourier series that is smoother from one line to the next, each time with other random shifts. That changes the given tables of Seebeck coefficients and conductivities by 1% or less, with a coefficient's size taken as at least 86 μV/K and at most 500.", "The values without an axis are for grains of all orientations side by side. In so low a symmetry the axes are the conductivity's principal ones, which are found anew at each doping and temperature. It can conduct under 5% as well along the third as it does at best, so the coefficient there is of little use."]}, "run_times": {"this_property": ["r²SCAN+SOC single point with band energies, 2 runs (30 atoms, 24 k-points): 67 s (bands at 36 k-points) and 69 s (bands at 83 k-points) on 16 vCPUs.", "r²SCAN+SOC single point with band energies (30 atoms, 24 k-points, bands at 137 k-points): 3.9 min on 16 vCPUs (Intel Xeon).", "BoltzTraP2, band interpolation and Boltzmann transport, 3 runs (30 atoms, 44 bands): from 59 s to 75 s (both of those: 210 irreducible k-points) on 4 vCPUs (AMD EPYC), summing to 3.2 min.", "BoltzTraP2, band interpolation and search for valleys (30 atoms, 44 bands, 79 irreducible k-points): 4 s on 4 vCPUs (AMD EPYC).", "Together these used 1.9 vCPU-hours."]}}